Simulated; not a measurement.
{"formula": "Ag3NbO4", "space_group": "C2/c", "property": "elastic stiffness", "method": {"name": "r²SCAN, from the stresses under strains of about 1% with the atoms relaxed, at 0 K", "program": "dft", "known_error": "In our tests of r²SCAN on semiconductors and insulators without moments, the bulk modulus was typically 6% from the measured one (167 crystals), and the shear modulus 4%, mostly too high (57)."}, "notes": ["The constants are the independent ones, in Voigt's notation, with x along a and y in the plane of a and b.", "The first three moduli are a polycrystal's, as Hill's means of Reuss's and Voigt's bounds, and they give the sound speeds and the Debye temperature. The hydrostatic bulk modulus is a single crystal's, in the limit of zero pressure. The minimum conductivity is Cahill's estimate of what vibrations alone would carry in the same solid fully disordered, at high temperature, and isn't the crystal's.", "An elastically stable crystal can still have unstable vibrations.", "The remaining notes are on the crystal's structure and ground state.", "r²SCAN puts Cu's and Ag's filled d levels too high, so such a compound's gap is typically 0.8 to 1.5 eV too narrow, and can close."], "caution": "Some of these results are doubtful; see the notes after them.", "values": {"bulk_modulus_GPa": 59.1, "shear_modulus_GPa": 13.0, "young_modulus_GPa": 36.3, "poisson_ratio": 0.4, "elastically_stable": true, "elastic_constants_GPa": {"C11": 49.9, "C12": 52.9, "C13": 55.2, "C22": 87.2, "C23": 73.9, "C33": 118, "C44": 15.5, "C55": 15.3, "C66": 17.6, "C15": 0.1, "C25": 5.4, "C35": 6.3, "C46": 4.4}, "density_g_per_cm3": 6.47, "hydrostatic_bulk_modulus_GPa": 49.3, "bulk_modulus_bounds_GPa": [49.3, 68.8], "shear_modulus_bounds_GPa": [11.4, 14.6], "universal_anisotropy_index": 1.8, "bulk_over_shear_modulus": 4.54, "young_moduli_along_x_y_z_GPa": [15.1, 26.1, 48.6], "linear_compressibilities_along_x_y_z_per_TPa": [23.2, -1.3, -1.61], "longitudinal_sound_speed_km_per_s": 3.44, "transverse_sound_speed_km_per_s": 1.42, "mean_sound_speed_km_per_s": 1.6, "debye_temperature_K": 192, "minimum_lattice_thermal_conductivity_W_per_m_K": 0.56}, "structure": {"cell": {"a": 10.09, "b": 5.09, "c": 10.668, "beta": 115.73}, "sites": [["Ag", "4a", 0, 0, 0], ["Ag", "8f", 0.2307, 0.4532, 0.0878], ["Nb", "4e", 0, 0.5197, 0.25], ["O", "8f", 0.0869, 0.309, 0.4088], ["O", "8f", 0.1386, 0.2702, 0.7286]], "relaxed_in": "r²SCAN", "starting_structure": "a calculated one from the Open Quantum Materials Database"}, "ground_state": {"method": "r²SCAN", "program": "dft", "energy_above_hull_meV_per_atom": 54, "magnetic_order": "none"}, "notes_on_the_results": {"notes": ["The crystal is so anisotropic that its polycrystal's bulk modulus, and what follows from that, is only a rough guide."]}, "run_times": {"this_property": ["r²SCAN relaxation in a fixed cell for the elastic constants, 9 runs (16 atoms, 100 k-points): from 15 s (5 steps) to 55 s (6 steps) on 16 vCPUs, summing to 4.7 min."]}}